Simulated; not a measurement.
{"formula": "Sr2Ag4SnBi3", "space_group": "P-4m2", "property": "relaxed structure and formation energy", "method": {"name": "r²SCAN+rVV10", "program": "our DFT code"}, "notes": ["A learned potential took the relaxation's first steps, and DFT finished it. No distortion of lower symmetry was looked for, except any that an order of spins or orbitals brings, so the crystal may be unstable against one.", "The hull is built from a list of measured and predicted phases of these elements, in the same method. Most of those were relaxed by a learned potential and then loosely by DFT, which in a few left the potential's cell as it was.", "In our tests the cohesive energies of 22 transition metals missed by 0.4 eV per atom on average, and a compound carries its elements' errors in proportion.", "Without spin–orbit coupling, which lowers free atoms of Tl, Pb, Bi and Po, the cohesive energy is too high.", "The states at the Fermi level are averaged over about 0.1 eV.", "A label such as Ag1 counts that element's sites, in the structure's order.", "Our list of phases has no other structure of this formula, so none was compared."], "structure": {"cell": {"a": 4.687, "c": 12.326}, "sites": [["Sr", "2g", 0, 0.5, 0.2423], ["Ag", "1a", 0, 0, 0], ["Ag", "1b", 0.5, 0.5, 0], ["Ag", "2g", 0, 0.5, 0.6382], ["Sn", "1c", 0.5, 0.5, 0.5], ["Bi", "1d", 0, 0, 0.5], ["Bi", "2g", 0, 0.5, 0.8622]], "relaxed_in": "r²SCAN+rVV10", "before_relaxation": {"source": "a calculated one from the Alexandria database", "space_group": "P-4m2", "cell": {"a": 4.733, "c": 12.64}, "sites": [["Sr", "2g", 0, 0.5, 0.2404], ["Ag", "1a", 0, 0, 0], ["Ag", "1b", 0.5, 0.5, 0], ["Ag", "2g", 0, 0.5, 0.6402], ["Sn", "1c", 0.5, 0.5, 0.5], ["Bi", "1d", 0, 0, 0.5], ["Bi", "2g", 0, 0.5, 0.8627]]}}, "values": {"formation_energy_eV_per_atom": -0.374, "energy_above_hull_meV_per_atom": 58, "cohesive_energy_eV_per_atom": 3.14, "band_gap_eV": 0.0, "states_at_fermi_level_per_eV_per_atom": 0.28, "unenhanced_sommerfeld_coefficient_mJ_per_K2_per_mol_of_atoms": 0.67, "density_g_per_cm3": 8.29, "volume_Å3_per_atom": 27.08, "magnetic_order": "none", "formation_energy_with_spin_orbit_eV_per_atom": -0.357, "band_gap_with_spin_orbit_eV": 0.0, "states_at_fermi_level_with_spin_orbit_per_eV_per_atom": 0.23, "dimensions_of_bonding": 3, "is_polar": false, "nearest_neighbours_Å": {"Ag–Bi": 2.76, "Ag–Sn": 2.9, "Sr–Bi": 3.56}, "neighbours": {"Sr": "6 Bi (4 at 3.56 and 2 at 3.95 Å), 8 Ag (4 at 3.63 and 4 at 3.80 Å) and 2 Sn at 3.95 Å [1 more Bi at 4.69 Å]", "Ag1 and Ag2": "4 Bi at 2.89 Å, 4 Ag at 3.31 Å and 4 Sr at 3.80 Å", "Ag3": "3 Bi (1 at 2.76 and 2 at 2.90 Å), 2 Sn at 2.90 Å and 4 Sr at 3.63 Å", "Sn": "4 Ag at 2.90 Å, 4 Bi at 3.31 Å and 4 Sr at 3.95 Å [distorted cuboctahedron]", "Bi1": "4 Ag at 2.90 Å, 4 Sn at 3.31 Å and 4 Sr at 3.95 Å [distorted cuboctahedron]", "Bi2": "5 Ag (1 at 2.76 and 4 at 2.89 Å) and 4 Sr at 3.56 Å"}, "lowest_mixture_of_other_formulas": [{"formula": "SrBi2", "space_group": "P2_1/m", "share_of_atoms": 0.3, "formation_energy_eV_per_atom": -0.726, "structure_is_by_analogy": true}, {"formula": "SrAgBi", "space_group": "P6_3/mmc", "share_of_atoms": 0.3, "formation_energy_eV_per_atom": -0.714, "structure_is_from": "the Materials Project"}, {"formula": "Ag", "share_of_atoms": 0.3}, {"formula": "Sn", "share_of_atoms": 0.1}], "energy_above_that_mixture_meV_per_atom": 58}, "notes_on_the_results": {"notes": ["The values with spin–orbit coupling rest on a further run, with no atom moved. All the others leave it out. In our tests on six compounds, our DFT code and VASP differed by 0.01 eV per atom on average in the coupling's effect on the formation energy. The coupling's change in the states at the Fermi level is only rough, above all near a band's edge, since its tetrahedra aren't corrected for the bands' curvature.", "The formation energy is relative to fcc Sr (ferromagnetic in r²SCAN+rVV10, unlike the real metal; the moments lower that metal by about 8 meV per Sr atom), fcc Ag, grey Sn and rhombohedral Bi.", "No lower state came from starting with parallel spins."], "on_the_method": {"known_error": "On compounds with a large volume per atom in our tests, it missed measured formation enthalpies by 0.06 eV per atom and volumes by 1.7% on average. Its competing phases and elements may have used any of our builds. Put on one zero, their energies agreed within 0.13 meV per atom in nine of ten, but about one magnetic run in fifty ended in another state."}}, "run_times": {"relaxation_and_ground_state": ["The learned potential PET-MAD, first guess at the structure, which DFT may not use (10 atoms): 13 s on 4 vCPUs (Intel Xeon).", "Our DFT code, r²SCAN+rVV10 single point, 5 runs (10 atoms): from 14 s (128 k-points, light settings) to 29 s (324 k-points) on 4 vCPUs (AMD EPYC), summing to 1.7 min.", "Our DFT code, r²SCAN+rVV10 relaxation (10 atoms, 128 k-points, 5 steps): 14 s on 16 vCPUs (AMD EPYC).", "Our DFT code, r²SCAN+rVV10 single point with band energies (10 atoms, 196 k-points, bands at 104 k-points): 15 s on 16 vCPUs (AMD EPYC).", "Our DFT code, r²SCAN+rVV10 single point with density of states (10 atoms, 72 k-points, 576-point k-mesh for the density of states): 13 s on 16 vCPUs (AMD EPYC).", "Our DFT code, r²SCAN+rVV10+SOC single point with density of states (10 atoms, 72 k-points, 576-point k-mesh for the density of states): 37 s on 16 vCPUs (AMD EPYC).", "Together these used 29 vCPU-minutes."]}}